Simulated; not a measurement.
{"formula": "CaMg4Ir", "space_group": "Pmma", "property": "relaxed structure and formation energy", "method": {"name": "r²SCAN", "program": "our DFT code", "known_error": "On alloys and other crystals with few anions or none in our tests, it missed measured formation enthalpies by 0.05 eV per atom and volumes by 1.5% on average. Its competing phases and elements may have used one too. Put on one zero, their energies agreed within 0.13 meV per atom in nine of ten, but about one magnetic run in fifty ended in another state."}, "notes": ["A learned potential took the relaxation's first steps, and DFT finished it. No distortion of lower symmetry was looked for, except any that an order of spins or orbitals brings, so the crystal may be unstable against one.", "The values with spin–orbit coupling rest on a further run, with no atom moved. All the others leave it out. In our tests on six compounds, our DFT code and VASP differed by 0.01 eV per atom on average in the coupling's effect on the formation energy.", "The hull is built from a list of measured and predicted phases of these elements, in the same method. Most of those were relaxed by a learned potential and then loosely by DFT, which in a few left the potential's cell as it was.", "In our tests the cohesive energies of 22 transition metals missed by 0.4 eV per atom on average, and a compound carries its elements' errors in proportion.", "The states at the Fermi level are averaged over about 0.1 eV.", "A label such as Mg1 counts that element's sites, in the structure's order.", "The formation energy is relative to fcc Ca, hcp Mg and fcc Ir.", "Our list of phases has no other structure of this formula, so none was compared."], "structure": {"cell": {"a": 8.743, "b": 4.234, "c": 7.487}, "sites": [["Ca", "2e", 0.25, 0, 0.4099], ["Mg", "2a", 0, 0, 0], ["Mg", "2f", 0.25, 0.5, 0.038], ["Mg", "4j", 0.0743, 0.5, 0.6998], ["Ir", "2e", 0.25, 0, 0.8061]], "relaxed_in": "r²SCAN", "before_relaxation": {"source": "a calculated one from the Alexandria database", "space_group": "Pmma", "cell": {"a": 8.692, "b": 4.285, "c": 7.538}, "sites": [["Ca", "2e", 0.25, 0, 0.4093], ["Mg", "2a", 0, 0, 0], ["Mg", "2f", 0.25, 0.5, 0.0357], ["Mg", "4j", 0.0729, 0.5, 0.6965], ["Ir", "2e", 0.25, 0, 0.8025]]}}, "values": {"formation_energy_eV_per_atom": -0.267, "energy_above_hull_meV_per_atom": 20, "cohesive_energy_eV_per_atom": 2.94, "band_gap_eV": 0.0, "states_at_fermi_level_per_eV_per_atom": 0.49, "unenhanced_sommerfeld_coefficient_mJ_per_K2_per_mol_of_atoms": 1.16, "density_g_per_cm3": 3.95, "volume_Å3_per_atom": 23.09, "magnetic_order": "none", "formation_energy_with_spin_orbit_eV_per_atom": -0.257, "band_gap_with_spin_orbit_eV": 0.0, "states_at_fermi_level_with_spin_orbit_per_eV_per_atom": 0.49, "dimensions_of_bonding": 3, "is_polar": false, "nearest_neighbours_Å": {"Mg–Ir": 2.62, "Ca–Ir": 2.97}, "neighbours": {"Ca": "1 Ir at 2.97 Å and 12 Mg at 3.40 to 3.77 Å", "Mg1": "2 Ir at 2.62 Å (180° apart), 8 Mg (4 at 3.06 and 4 at 3.16 Å) and 2 Ca at 3.77 Å", "Mg2": "2 Ir at 2.74 Å, 8 Mg (2 at 2.96, 4 at 3.06 and 2 at 3.45 Å) and 2 Ca at 3.50 Å [distorted cuboctahedron]", "Mg3": "2 Ir at 2.73 Å, 6 Mg at 2.96 to 3.45 Å and 4 Ca (2 at 3.40 and 2 at 3.63 Å)", "Ir": "8 Mg (2 at 2.62, 4 at 2.73 and 2 at 2.74 Å) and 1 Ca at 2.97 Å"}, "lowest_mixture_of_other_formulas": [{"formula": "CaMg2Ir", "space_group": "Pnma", "share_of_atoms": 0.455, "formation_energy_eV_per_atom": -0.392, "structure_is_by_analogy": true}, {"formula": "Mg44Ir7", "space_group": "F-43m", "share_of_atoms": 0.386, "formation_energy_eV_per_atom": -0.228, "structure_is_from": "the Materials Project"}, {"formula": "CaMg2", "space_group": "P6_3/mmc", "share_of_atoms": 0.159, "formation_energy_eV_per_atom": -0.131, "structure_is_from": "the Materials Project"}], "energy_above_that_mixture_meV_per_atom": 20}, "notes_on_the_results": {"notes": ["The relaxed crystal is itself among the listed phases, one from Alexandria.", "No moments survive from a start with parallel spins."]}, "run_times": {"relaxation_and_ground_state": ["The learned potential PET-MAD, first guess at the structure, which DFT may not use (12 atoms): 10 s on 4 vCPUs (Intel Xeon).", "Our DFT code, r²SCAN single point, 3 runs (12 atoms): from 14 s (112 k-points, light settings) to 34 s (32 k-points, spin-polarised) on 4 vCPUs (AMD EPYC), summing to 74 s.", "Our DFT code, r²SCAN single point (12 atoms, 320 k-points): 12 s on 16 vCPUs (AMD EPYC).", "Our DFT code, r²SCAN relaxation (12 atoms, 144 k-points, 5 steps): 13 s on 16 vCPUs (AMD EPYC).", "Our DFT code, r²SCAN single point with band energies (12 atoms, 168 k-points, bands at 170 k-points): 13 s on 16 vCPUs (AMD EPYC).", "Our DFT code, r²SCAN single point with density of states (12 atoms, 72 k-points, 576-point k-mesh for the density of states): 9 s on 16 vCPUs (AMD EPYC).", "Our DFT code, r²SCAN+SOC single point with density of states (12 atoms, 72 k-points, 576-point k-mesh for the density of states): 30 s on 16 vCPUs (AMD EPYC).", "Together these used 26 vCPU-minutes."]}}